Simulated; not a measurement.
{"formula": "C5H4NI", "space_group": "Fdd2", "property": "refractive index and optical absorption", "method": {"name": "r²SCAN+rVV10 by independent particles, moved to HSE06's gap, without excitons, local fields, phonons or spin–orbit coupling", "program": "dft", "known_error": "In our tests on three crystals of molecules or rare-gas atoms the refractive index was 6 to 9% too high, partly because their relaxed cells are denser than the measured ones."}, "notes": ["Local fields, which are strong in a molecule or a molecular ion, would lower the index most along its bonds, and can halve the birefringence. If p, d or f levels of I form a band edge, spin–orbit coupling mixes them, which can brighten a weak or forbidden transition, though not one that parity forbids, and can shrink the spread between polarisations.", "The onsets rest on HSE06's gap, which is too narrow in such crystals, and leave out excitons, which lower a real edge and so take back much of that error, or reverse it. In our two tests, that gap lay 0.3 and 0.4 eV above the measured edge of absorption.", "Coordinates of k are in the reciprocal axes of the conventional cell.", "The remaining notes are on the crystal's structure and ground state.", "In a crystal of molecules, the gap in r²SCAN+rVV10 was typically 35 to 45% narrower than by G₀W₀ in our tests."], "caution": "Some of these results are doubtful; see the notes after them.", "structure": {"cell": {"a": 10.244, "b": 13.989, "c": 7.812}, "sites": [["C", "8a", 0, 0, 0], ["C", "16b", 0.1054, 0.0265, 0.7319], ["C", "16b", 0.1103, 0.0283, 0.9096], ["H", "16b", 0.0515, 0.3017, 0.2235], ["H", "16b", 0.06, 0.2984, 0.9082], ["N", "8a", 0, 0, 0.6432], ["I", "8a", 0, 0, 0.2696]], "relaxed_in": "r²SCAN+rVV10", "starting_structure": "a measured one from the Crystallography Open Database"}, "values": {"refractive_index_at_long_wavelengths": 1.88, "electronic_permittivity": 3.55, "refractive_index_at_589_nm": 1.94, "refractive_index_at_589_nm_by_polarisation": {"along a": 1.9, "along b": 1.66, "along c": 2.22}, "birefringence_at_long_wavelengths": 0.498, "birefringence_at_589_nm": 0.562, "abbe_number": 21, "onset_of_direct_absorption_at_1_per_μm_eV": 4.67, "onset_above_band_gap_eV": 0.06, "onset_of_direct_absorption_at_10_per_μm_eV": 4.71, "direct_absorption_at_589_nm_per_μm": 0, "efficiency_of_an_ideal_solar_cell_0.5_μm_thick_by_direct_absorption_percent": 0.0}, "ground_state": {"method": "r²SCAN+rVV10", "program": "dft", "energy_above_hull_meV_per_atom": 351, "magnetic_order": "none"}, "notes_on_the_results": {"notes": ["Every transition is moved up by 0.77 eV, which makes the least direct gap 4.62 eV, as in HSE06. That is also its band gap, to within 0.02 eV.", "The transition across r²SCAN+rVV10's least direct gap, at a point near k = (0.17, 0.06, 0.54), is forbidden or nearly so: its Kane energy 2|p|²/m is under 0.01 eV. The first transition at that point whose mean Kane energy is 1 eV or more lies 0.11 eV higher. But absorption is strong just above that gap, so the transition across the least direct gap doesn't describe the edge.", "Some polarisation reaches 1 per μm at 4.66 eV, and at 4.77 eV all of them do, a spread of 0.11 eV. By axis, it is first reached at 4.74 eV along a, 4.77 eV along b and 4.66 eV along c.", "Up to 12 eV, the mean ε₂, smoothed by 0.1 eV, has peaks of 4.7 at 5.1 eV, 7.9 at 6.2 eV, 2.3 at 7.6 eV and 4.0 at 9.2 eV.", "Spin–orbit coupling, which is left out, narrows the least direct gap by 0.12 eV, and may move the onsets by as much.", "The remaining notes are on the crystal's structure and ground state.", "Its volume ends 5% smaller than in the measured structure from which it began. The calculation leaves out thermal and zero-point expansion."]}, "run_times": {"this_property": ["HSE06 single point with band energies (22 atoms, 3×3×3 k-mesh, bands at 8 k-points): 21 s on 16 vCPUs (AMD EPYC).", "r²SCAN+rVV10 single point with independent-particle optics (22 atoms, 75 k-points, 109 bands, k·p interpolation between the k-points): 56 s on 4 vCPUs (AMD EPYC).", "r²SCAN+rVV10 single point with independent-particle optics (22 atoms, 75 k-points, 1 k-point for the optics, 37 empty bands): 44 s on 4 vCPUs (AMD EPYC).", "Together these used 12 vCPU-minutes."]}}